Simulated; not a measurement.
{"formula": "YZr2Al6", "space_group": "P6/mmm", "property": "optical response and colour of a metal", "method": {"name": "r²SCAN", "program": "dft", "known_error": "In our tests on 21 metals, its reflectance near 633 nm missed the measured one by 4 percentage points in the median, but by 19 to 28 in copper, TiN and AuAl₂, and in an earlier test by 38 in VN."}, "notes": ["The spectrum is that of independent particles, without local fields or spin–orbit coupling. The free electrons' damping isn't calculated, but taken as 0.1 eV. The transitions between bands are smeared by 0.1 eV, and their lifetimes, which would smooth peaks and dips, are left out.", "A reflectance is a flat surface's at normal incidence, and the colour is that of its mirror reflection in daylight. They and ε are means over polarisations. The film is free-standing and has that mean ε, and the sunlight is AM1.5G. The sphere is far smaller than the wavelength, and a value for a range is a mean over photon energy. The dip is the lowest clear local minimum from 390 to 750 nm, and its place is only rough.", "The lowest plasmon is taken as the first energy at which ε₁ rises through zero with an ε₂ under 2, or under 5 if that zero is sharp. The strongest peak of energy loss can lie far higher. Over 8 eV ε₁ often grazes zero, so the plasmon can be many eV wide, and another zero could have counted. Its energy hasn't been tested against measurement."], "values": {"unscreened_plasma_energy_of_free_electrons_eV": 4.48, "least_unscreened_plasma_energy_over_polarisations_eV": 2.73, "polarisation_of_plasmon_and_onset": "along c", "lowest_plasmon_eV": 15.83, "interband_onset_eV": null, "reflectance_percent": {"450 nm": 47, "550 nm": 48, "633 nm": 50, "650 nm": 50}, "permittivity_at_633_nm": {"ε1": 5.8, "ε2": 19}, "dip_in_reflectance": {"wavelength_nm": 480, "reflectance_percent": 46}, "interband_ε2": {"0.5 eV": 34, "0.75 eV": 24, "1 eV": 20, "1.25 eV": 20, "1.5 eV": 20, "2 eV": 18, "3 eV": 21, "5 eV": 11}, "colour_CIELAB": {"L*": 75, "a*": 3, "b*": 1, "C*": 3}, "sunlight_absorbed_by_an_opaque_piece_percent": 46, "daylight_through_a_10_nm_film_percent": 25, "width_of_hyperbolic_range_eV": 0.0, "absorption_of_a_small_sphere_in_water_um2_per_um3": {"400 to 700 nm": 11, "700 to 1350 nm": 5.2}, "mean_interband_ε2_from_800_to_2500_nm": 22}, "structure": {"cell": {"a": 7.693, "c": 3.305}, "sites": [["Y", "1a", 0, 0, 0], ["Zr", "2c", "1/3", "2/3", 0], ["Al", "6k", 0.3364, 0, 0.5]], "relaxed_in": "r²SCAN", "starting_structure": "a calculated one from the Alexandria database"}, "ground_state": {"method": "r²SCAN", "program": "dft", "energy_above_hull_meV_per_atom": 103, "magnetic_order": "none"}, "notes_on_the_results": {"notes": ["The free electrons' plasma energy is 4.48 eV (2.7 across c and 6.7 along c). The plasmon is given for light polarised along c, where the crystal conducts best. That polarisation's ε₁ first rises through zero at 2.29 eV, but with an ε₂ of 14 that is too damped to count as a plasmon. The lowest zero that is sharp, or has little loss, is the plasmon at 15.83 eV.", "Up to 8 eV, the mean ε₂ of the transitions between bands has a local peak of 23 at 3.3 eV. For light polarised along c, the ε₂ of the transitions between bands is already over 1 at 0.3 eV, the lowest energy that is looked at, so no onset is given. A clear window, in which it stays under 1 just above the plasmon, is looked for only where the plasmon lies under 5 eV.", "At 633 nm, by axis, ε is 10 + 19i across c and −3.2 + 17i along c. Depending on the polarisation, it reflects 48% across c and 55% along c, a contrast of 7 points.", "The absorption of a small sphere of it in water has no strong, clear peak between 0.5 and 5 eV, but rises to 43 μm² per μm³ by 5 eV. The sphere's plasmon needs ε₁ near −3.5 and a small ε₂.", "From 0.65 eV to 2.29 eV, ε₁ is negative for one polarisation and positive for another, and that is the widest of several such stretches. But to count as hyperbolic it has to be larger in size than ε₂ in both, and no such range is 0.05 eV wide. Within that stretch it comes nearest at 1.27 eV, where ε is 12 + 22i across c and −10 + 18i along c."]}, "run_times": {"this_property": ["r²SCAN single point with independent-particle optics (9 atoms, 468 k-points, 93 bands, k·p interpolation between the k-points): 64 s on 4 vCPUs (AMD EPYC)."]}}